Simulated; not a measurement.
{"formula": "CsGdCr2O8", "space_group": "P-3m1", "property": "relaxed structure and formation energy", "method": {"name": "r²SCAN", "program": "dft", "known_error": "On oxides and halides in our tests, it missed measured formation enthalpies by 0.07 eV per atom and volumes by 1% on average. Its competing phases and elements may have used any of our builds. Put on one zero, their energies agreed within 0.13 meV per atom in nine of ten, but about one magnetic run in fifty ended in another state."}, "notes": ["A learned potential took the relaxation's first steps, and DFT finished it. No distortion of lower symmetry was looked for, except any that an order of spins or orbitals brings, so the crystal may be unstable against one.", "The hull is built from a list of measured and predicted phases of these elements, in the same method. Most of those were relaxed by a learned potential and then loosely by DFT, which in a few left the potential's cell as it was.", "In our tests the cohesive energies of 22 transition metals missed by 0.4 eV per atom on average, and a compound carries its elements' errors in proportion.", "A label such as O1 counts that element's sites, in the structure's order.", "Our list of phases has no other structure of this formula, so none was compared.", "Its gap is called direct or indirect in the zone of the magnetic cell, which is twice as large as the crystal's primitive cell and folds its bands.", "The gap in r²SCAN is typically 20 to 30% too narrow, by our tests.", "r²SCAN can choose the wrong magnetic order, or give one to a crystal that really has none."], "caution": "Some of these results are doubtful; see the notes after them.", "structure": {"cell": {"a": 5.794, "c": 8.283}, "sites": [["Cs", "1a", 0, 0, 0], ["Gd", "1b", 0, 0, 0.5], ["Cr", "2d", "1/3", "2/3", 0.264], ["O", "2d", "1/3", "2/3", 0.0713], ["O", "6i", 0.1777, 0.8223, 0.3293]], "relaxed_in": "r²SCAN", "before_relaxation": {"source": "a guess, made by putting other elements into another crystal's structure, and relaxing or resizing it with learned potentials", "space_group": "P-3m1", "cell": {"a": 5.841, "c": 8.492}, "sites": [["Cs", "1a", 0, 0, 0], ["Gd", "1b", 0, 0, 0.5], ["Cr", "2d", "1/3", "2/3", 0.2732], ["O", "2d", "1/3", "2/3", 0.0839], ["O", "6i", 0.1784, 0.8216, 0.337]]}}, "values": {"formation_energy_eV_per_atom": -2.392, "energy_above_hull_meV_per_atom": 0, "cohesive_energy_eV_per_atom": 5.26, "band_gap_eV": 2.97, "gap_is_direct": true, "least_direct_gap_eV": 2.97, "density_g_per_cm3": 3.6, "volume_Å3_per_atom": 20.07, "magnetic_order": "antiferromagnetic", "kind_of_order_is_decided_in_this_method": false, "net_moment_μB_per_formula_unit": 0.0, "dimensions_of_bonding": 3, "is_polar": false, "nearest_neighbours_Å": {"Cr–O": 1.6, "Gd–O": 2.28, "Cs–O": 3.26}, "neighbours": {"Cs": "12 O (6 at 3.26 and 6 at 3.40 Å)", "Gd": "6 O at 2.28 Å [GdO₆ octahedron, angles 85 to 95°]", "Cr": "4 O (1 at 1.60 and 3 at 1.65 Å) [CrO₄ tetrahedron]", "O1": "1 Cr at 1.60 Å and 3 Cs at 3.40 Å", "O2": "1 Cr at 1.65 Å, 1 Gd at 2.28 Å and 1 Cs at 3.26 Å"}, "shortest_distances_of_other_pairs_Å": {"Gd–Cr": 3.87, "Cs–Cr": 4.0}, "lowest_mixture_of_other_formulas": [{"formula": "Gd2Cr3O12", "space_group": "P-42_1m", "share_of_atoms": 0.708, "formation_energy_eV_per_atom": -2.459, "structure_is_by_analogy": true}, {"formula": "Cs2CrO4", "space_group": "Pnma", "share_of_atoms": 0.292, "formation_energy_eV_per_atom": -2.168, "structure_is_from": "the Materials Project"}], "energy_above_that_mixture_meV_per_atom": -17}, "notes_on_the_results": {"notes": ["The lowest orders that were compared lie within 1 meV per magnetic atom of each other, so in this method the crystal would order only below about 10 K, if at all, unless other pairs of spins couple more strongly.", "Through its 6 O, Gd shares corners with 6 Cr. Through its 4 O, Cr shares corners with 3 Gd. That count leaves out Cs.", "The formation energy is relative to bcc Cs, ferromagnetic hcp Gd, antiferromagnetic bcc Cr and O₂ molecules.", "The magnetic order is undecided, since the lowest states are too close to rank with confidence."]}, "run_times": {"relaxation_and_ground_state": ["The learned potential PET-OMat, first guess at the structure, which DFT may not use (12 atoms): 10 s on 4 vCPUs (AMD EPYC).", "r²SCAN single point, 4 runs (spin-polarised): from 12 s (12 atoms, 48 k-points, light settings) to 31 s (24 atoms, 32 k-points, light settings) on 4 vCPUs (Intel Xeon), summing to 72 s.", "r²SCAN single point, 4 runs (spin-polarised): from 9 s (12 atoms, 240 k-points) to 15 s (24 atoms, 24 k-points, light settings) on 16 vCPUs, summing to 51 s.", "r²SCAN relaxation (12 atoms, 48 k-points, spin-polarised, 6 steps): 6 s on 16 vCPUs (AMD EPYC).", "r²SCAN single point with band energies, 2 runs (24 atoms, 120 k-points, spin-polarised): 27 s (bands at 6 k-points) and 74 s (bands at 61 k-points) on 16 vCPUs (Intel Xeon).", "Together these used 48 vCPU-minutes."]}}